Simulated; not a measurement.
{"formula": "Tl2TeO3", "space_group": "P2_1/c", "property": "point defect", "of": {"defect": "Cl on O's site", "site": ["O", "4e", 0.1142, 0.7006, 0.3424]}, "method": {"name": "r²SCAN+rVV10 supercell at one k-point, searched from several starting structures in PBEsol, relaxed in VASP, given its energies by single points in our DFT code, corrected for its size, and set against HSE06's band edges", "program": "VASP 6.6.1 for the supercells' structures, with our DFT code for their energies, our DFT code for the band edges and the permittivity, and pydefect 0.10.1 for the correction", "known_error": "Twenty donors' levels were 0.15 eV from measured ones on average, but the seven deeper than 0.1 eV were 0.4 off and the worst 1.4; formation energies were 0.5 eV off for Schottky and Frenkel pairs, nearly all in halides, and a like calculation of neutral oxygen vacancies was 0.8 eV off. All those tests but the oxygen vacancies' had VASP's energies for the supercells, and not our DFT code's. The cells weren't relaxed again in our DFT code, which would usually change the energies only slightly."}, "notes": ["Only the nearest neighbours are listed, so longer bonds may be left out. In such a compound of Tl, HSE06's gap may be too wide as well as too narrow, and the levels' depths err with it. The edges' error also passes into the formation energies of charged states, and of those with a shallow or localised carrier.", "The remaining notes are on the crystal's structure and ground state.", "The gap in r²SCAN+rVV10 is typically 20 to 30% too narrow, by our tests."], "caution": "Some of these results are doubtful; see the notes after them.", "values": {"host_band_gap_eV": 3.1, "stable_charges": [1, -1], "further_charges_may_be_stable": true, "transition_levels": [{"charges": "+1/-1", "above_valence_band_eV": 2.41, "below_conduction_band_eV": 0.69}], "formation_energy_with_fermi_level_at_valence_band_top_eV": {"+1": -0.45, "-1": 4.36}, "formation_energy_with_fermi_level_in_mid_gap_eV": 1.1, "growth_for_these_energies": {"favours_the_defect": "most", "chemical_potentials_from_elements_at_0_K_eV": {"Cl": -1.98, "O": -1.69}, "in_equilibrium_with": ["solid Tl₂Te₂O₅ from the Materials Project", "solid TlCl from the Materials Project", "solid Tl₅Te₃ from the Materials Project"]}}, "structure": {"cell": {"a": 8.877, "b": 4.824, "c": 11.693, "beta": 109.48}, "sites": [["Tl", "4e", 0.0044, 0.2348, 0.3854], ["Tl", "4e", 0.3079, 0.2305, 0.1884], ["Te", "4e", 0.3339, 0.7494, 0.4291], ["O", "4e", 0.1142, 0.7006, 0.3424], ["O", "4e", 0.3312, 0.1384, 0.4265], ["O", "4e", 0.4078, 0.6956, 0.2976]], "relaxed_in": "r²SCAN+rVV10", "starting_structure": "a calculated one from the Materials Cloud three-dimensional crystals database, as copied in the data set Massive Atomic Diversity"}, "ground_state": {"method": "r²SCAN+rVV10", "program": "our DFT code", "energy_above_hull_meV_per_atom": 0, "magnetic_order": "none"}, "notes_on_the_results": {"notes": ["Charges from +1 to −1 were calculated, in a supercell of 48 atoms whose images lie 9.6 Å apart. There, at one mean-value k-point, away from Γ, VASP relaxed twelve defect structures with PBEsol, and then, with r²SCAN+rVV10, the best at each charge that the defect held. A relaxation stops, often at its first step in the second functional, once it is predicted to gain under 4 meV more in the first or 8 meV in the second, and that gain is counted. One that runs out of steps may have up to 50 meV left. The size correction (after Kumagai and Oba) uses a static permittivity of 17 to 20 by axis. Of three sites it is on the one that is lowest at a charge of +1, by 0.13 and 0.73 eV in PBEsol. Its other charges were started only there, and on another site its levels may differ.", "Aligned by the mean electrostatic potential, HSE06's valence-band top lies 0.28 eV below r²SCAN+rVV10's, and its conduction-band bottom 0.22 eV above r²SCAN+rVV10's, whose gap is 2.60 eV with the supercell's settings. These values leave out spin–orbit coupling, which narrows the ground state's gap by 0.10 eV. Unless it is said below, a deep level stays put while those edges move, so its depth changes by that edge's shift.", "The formation energies and levels are from single points in our DFT code with r²SCAN+rVV10, at the same k-point, on the structures that VASP relaxed: the perfect cell's and the defect's at charges of +1, 0 and −1, and also as the trapped electron distorts it. The elements' energies are our DFT code's too, as the chemical potentials are. The structures, the spins, the orbitals that decide which states count and the relaxation that follows a capture are VASP's. So are r²SCAN's own gap and band edges above.", "The level (+1/−1) takes more than one electron at once, but there the charge 0 lies 0.09 eV higher with its electron self-trapped (and its self-interaction taken out), so near that a negative U isn't shown.", "At a charge of +1, it has 1 Te at 2.69 Å, 3 Tl at 2.83 to 3.02 Å and 2 O at 3.11 Å, where O had 1 Te at 1.89 Å, 3 Tl at 2.52 to 2.86 Å and 2 O at 2.82 Å, and one Te atom has moved 0.7 Å away from the defect's site. At a charge of −1, it has 4 Tl at 2.69 to 3.21 Å, 1 Te at 3.09 Å and 2 O at 3.16 Å, where O had 1 Te at 1.89 Å, 3 Tl at 2.52 to 2.86 Å and 1 O at 2.82 Å, and lies 0.7 Å off the site, and 2 O atoms have moved 0.7 to 0.9 Å off their sites.", "The following capture's numbers are only for information, and aren't settled, since one of its two states is never stable. At a charge of 0 the defect can capture a hole from the valence-band top, which frees 2.50 eV. The atoms then move, by 5.8 amu^½ Å in mass-weighted distance, and give 0.77 eV to phonons, so the emission peaks at 1.72 eV. Of that relaxation, 0.23 eV is the correction for the cell's size, mostly for the ions' polarisation beyond it. The motion and its forces are only those within the cell. By the forces that set off that motion, the phonons' mean energy is 48 meV, and so the Huang–Rhys factor is 16. That makes the band 0.46 eV wide at half its height in the cold, and 0.53 eV at 300 K. The two states' parabolas cross 0.96 eV up, which is the classical barrier to capture without light. Any error in HSE06's gap passes into these energies. This capture is at the level (+1/0), 2.50 eV above the valence-band top and 0.60 eV below the conduction-band bottom. That isn't among the levels above, since the state at a charge of 0 misses being stable by 0.09 eV where it comes nearest. In that state the electron traps itself. 25% of its orbital is on one Te, with 14% on another Te and 16% in all on two O, up to 5.0 Å away. The first Te's 3 bonds to O, of 1.85 to 2.05 Å, change by between −0.01 and +0.08 Å, and its bond to Cl, of 2.69 Å, lengthens by 0.19 Å.", "With the Fermi level at the valence-band top, the formation energy is 2.05 eV at a charge of 0. By these runs that charge is never stable.", "Cl₂ and O₂ are taken as no richer than at 1000 K and 1 bar, and all else is at 0 K. With the Fermi level less than 0.45 eV above the valence-band top its energy is below zero, so it would form until it had pushed the Fermi level back. The supercell's shape and volume were held, and the strain around this Cl reaches its images, so the formation energies may be too high or too low."]}, "run_times": {"this_property": ["Our DFT code, r²SCAN single point (24 atoms, 18 k-points): 15 s on 4 vCPUs (AMD EPYC).", "Our DFT code, r²SCAN single point (24 atoms, 96 k-points): 14 s on 16 vCPUs (AMD EPYC).", "Our DFT code, r²SCAN single point with band energies, 4 runs (24 atoms, 18 k-points): from 8 s (bands at 15 k-points) to 21 s (bands at 74 k-points) on 16 vCPUs (AMD EPYC), summing to 54 s.", "Our DFT code, HSE06 single point with band energies (24 atoms, 18 k-points, bands at 2 k-points): 3.0 min on 16 vCPUs (AMD EPYC).", "Our DFT code, r²SCAN single point with band energies (24 atoms, 50 k-points, bands at 4 k-points): 27 s on 4 vCPUs (Intel Xeon Platinum 8175M).", "Our DFT code, r²SCAN DFPT Γ-point phonons, permittivity and Born charges with their ground state (24 atoms, 36 k-points, further k-points of its own for the field's response): 2.1 min on 16 vCPUs (Intel Xeon 6975P-C).", "pydefect, finite-size charge corrections, 19 runs: 2 to 5 s each on 4 vCPUs (AMD EPYC), summing to 56 s.", "Our DFT code, r²SCAN+rVV10 single point, 5 runs (48 atoms, 1 k-point): from 20 s to 75 s (spin-polarised) on 4 vCPUs (Intel Xeon), summing to 3.4 min.", "Our DFT code, r²SCAN+rVV10 single point with band energies, 2 runs (24 atoms, 50 k-points): 31 s (bands at 4 k-points) and 70 s (bands at 12 k-points) on 4 vCPUs (Intel Xeon).", "Its runs, timed or not, include those on the perfect crystal, and any on an element, but not those behind its hull of competing phases."]}}